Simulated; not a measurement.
{"formula": "Cs6GaAs3", "space_group": "P2_1/m", "property": "electric field gradients and quadrupole couplings", "method": {"name": "r²SCAN+rVV10", "program": "dft", "known_error": "In our tests on 74 crystals, 83 quadrupole couplings of various elements lay typically 10% from the measured ones, and within 25% four times in five, though small ones can be far off."}, "notes": ["The gradients are for atoms at rest. Vzz is the tensor's principal value of largest size. A coupling is the size of eQVzz/h, for the isotope's tabulated quadrupole moment Q (Stone, IAEA, INDC(NDS)-0833, 2021). A site's number counts its element's sites in the structure's order.", "The remaining notes are on the crystal's structure and ground state.", "The gap in r²SCAN+rVV10 is typically 20 to 30% too narrow, by our tests."], "caution": "Some of these results are doubtful; see the notes after them.", "structure": {"cell": {"a": 10.245, "b": 6.219, "c": 11.958, "beta": 101.34}, "sites": [["Cs", "2e", 0.0422, 0.25, 0.0785], ["Cs", "2e", 0.0557, 0.25, 0.4484], ["Cs", "2e", 0.3689, 0.25, 0.982], ["Cs", "2e", 0.3822, 0.25, 0.3224], ["Cs", "2e", 0.4035, 0.25, 0.6349], ["Cs", "2e", 0.7466, 0.25, 0.2196], ["Ga", "2e", 0.8267, 0.25, 0.7219], ["As", "2e", 0.068, 0.25, 0.7677], ["As", "2e", 0.6945, 0.25, 0.8746], ["As", "2e", 0.7145, 0.25, 0.5225]], "relaxed_in": "r²SCAN+rVV10", "starting_structure": "a calculated one from the Open Quantum Materials Database"}, "values": {"sites": {"Cs1": {"Vzz_1e21_V_per_m2": 3.99, "asymmetry": 0.94, "isotope": "133Cs", "quadrupole_coupling_size_MHz": 0.331, "highest_NQR_line_MHz": 0.064}, "Cs2": {"Vzz_1e21_V_per_m2": -3.73, "asymmetry": 0.63, "isotope": "133Cs", "quadrupole_coupling_size_MHz": 0.309, "highest_NQR_line_MHz": 0.063}, "Cs3": {"Vzz_1e21_V_per_m2": 4.98, "asymmetry": 0.35, "isotope": "133Cs", "quadrupole_coupling_size_MHz": 0.413, "highest_NQR_line_MHz": 0.087}, "Cs4": {"Vzz_1e21_V_per_m2": 12.7, "asymmetry": 0.84, "isotope": "133Cs", "quadrupole_coupling_size_MHz": 1.06, "highest_NQR_line_MHz": 0.21}, "Cs5": {"Vzz_1e21_V_per_m2": -8.08, "asymmetry": 0.2, "isotope": "133Cs", "quadrupole_coupling_size_MHz": 0.67, "highest_NQR_line_MHz": 0.143}, "Cs6": {"Vzz_1e21_V_per_m2": 11.2, "asymmetry": 0.43, "isotope": "133Cs", "quadrupole_coupling_size_MHz": 0.925, "highest_NQR_line_MHz": 0.194}, "Ga": {"Vzz_1e21_V_per_m2": 13.8, "asymmetry": 0.12, "isotope": "69Ga", "quadrupole_coupling_size_MHz": 57.1, "highest_NQR_line_MHz": 28.6}, "As1": {"Vzz_1e21_V_per_m2": -11.4, "asymmetry": 0.94, "Vzz_axis": "along c", "isotope": "75As", "quadrupole_coupling_size_MHz": 85.9, "highest_NQR_line_MHz": 48.8}, "As2": {"Vzz_1e21_V_per_m2": 11.3, "asymmetry": 0.64, "Vzz_axis": "towards a neighbouring Ga", "isotope": "75As", "quadrupole_coupling_size_MHz": 85.3, "highest_NQR_line_MHz": 45.5}, "As3": {"Vzz_1e21_V_per_m2": 12.4, "asymmetry": 0.89, "Vzz_axis": "towards a neighbouring Ga", "isotope": "75As", "quadrupole_coupling_size_MHz": 93.2, "highest_NQR_line_MHz": 52.4}}}, "ground_state": {"method": "r²SCAN+rVV10", "program": "dft", "energy_above_hull_meV_per_atom": 0, "magnetic_order": "none"}, "notes_on_the_results": {"notes": ["By Löwdin's projections, As1's p orbital along the axis of Vzz holds 1.39 electrons, and the two across it 1.21 each on average; As2's p orbital along the axis of Vzz holds 1.15 electrons, and the two across it 1.35 each on average; As3's p orbital along the axis of Vzz holds 1.13 electrons, and the two across it 1.35 each on average. These counts move charge from anions to cations, so they compare only between sites with like neighbours, and to about 0.03 electron. In our tests such counts followed large changes of a gradient, but not always those of about 10%.", "Where the asymmetry is near 1, Vzz's sign and axis say little."]}, "run_times": {"this_property": ["r²SCAN+rVV10 single point with electric field gradients (20 atoms, 60 k-points): 27 s on 16 vCPUs (Intel Xeon).", "r²SCAN+rVV10 single point (20 atoms, 60 k-points): 61 s on 16 vCPUs (Intel Xeon).", "Together these used 23 vCPU-minutes."]}}